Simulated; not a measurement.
{"formula": "La2CuN", "space_group": "Cmcm", "property": "optical response and colour of a metal", "method": {"name": "r²SCAN", "program": "dft", "known_error": "In our tests on 21 metals, its reflectance near 633 nm missed the measured one by 4 percentage points in the median, but by 19 to 28 in copper, TiN and AuAl₂, and in an earlier test by 38 in VN."}, "notes": ["The spectrum is that of independent particles, without local fields or spin–orbit coupling. The free electrons' damping isn't calculated, but taken as 0.1 eV. The transitions between bands are smeared by 0.1 eV, and their lifetimes, which would smooth peaks and dips, are left out.", "A reflectance is a flat surface's at normal incidence, and the colour is that of its mirror reflection in daylight. They and ε are means over polarisations. The film is free-standing and has that mean ε, and the sunlight is AM1.5G. The sphere is far smaller than the wavelength, and a value for a range is a mean over photon energy.", "r²SCAN puts the filled d bands of Cu too high, so any transitions from them begin too low, in a true metal by some tenths of an eV. r²SCAN misplaces the f levels of La, so the transitions from or to them are unreliable.", "The lowest plasmon is taken as the first energy at which ε₁ rises through zero with an ε₂ under 2, or under 5 if that zero is sharp. The strongest peak of energy loss can lie far higher. Over 8 eV ε₁ often grazes zero, so the plasmon can be many eV wide, and another zero could have counted. Its energy hasn't been tested against measurement."], "structure": {"cell": {"a": 3.838, "b": 22.851, "c": 3.903}, "sites": [["La", "4c", 0, 0.0855, 0.25], ["La", "4c", 0, 0.3023, 0.25], ["Cu", "4c", 0, 0.4675, 0.25], ["N", "4c", 0, 0.1952, 0.25]], "relaxed_in": "r²SCAN", "starting_structure": "a calculated one from the Alexandria database"}, "values": {"unscreened_plasma_energy_of_free_electrons_eV": 3.61, "least_unscreened_plasma_energy_over_polarisations_eV": 2.41, "polarisation_of_plasmon_and_onset": "along c", "lowest_plasmon_eV": 11.28, "interband_onset_eV": null, "reflectance_percent": {"450 nm": 35, "550 nm": 39, "633 nm": 51, "650 nm": 52}, "permittivity_at_633_nm": {"ε1": -3.0, "ε2": 9.0}, "interband_ε2": {"0.5 eV": 55, "0.75 eV": 45, "1 eV": 21, "1.25 eV": 14, "1.5 eV": 14, "2 eV": 8.5, "3 eV": 8.2, "5 eV": 6.1}, "plasmonic_quality_−ε1/ε2_at_633_nm": 0.34, "colour_CIELAB": {"L*": 70, "a*": 8, "b*": 8, "C*": 11}, "sunlight_absorbed_by_an_opaque_piece_percent": 45, "daylight_through_a_10_nm_film_percent": 48, "width_of_hyperbolic_range_eV": 0.0, "absorption_of_a_small_sphere_in_water_um2_per_um3": {"400 to 700 nm": 27, "700 to 1350 nm": 8.1}, "mean_interband_ε2_from_800_to_2500_nm": 28}, "ground_state": {"method": "r²SCAN", "program": "dft", "energy_above_hull_meV_per_atom": 47, "magnetic_order": "none"}, "notes_on_the_results": {"notes": ["The free electrons' plasma energy is 3.61 eV (4.0 along a, 2.4 along b and 4.1 along c). The plasmon is given for light polarised along c, where the crystal conducts best. That polarisation's ε₁ first rises through zero at 2.64 eV, but with an ε₂ of 6.7 that is too damped to count as a plasmon. The lowest zero that is sharp, or has little loss, is the plasmon at 11.28 eV.", "For light polarised along c, the ε₂ of the transitions between bands is already over 1 at 0.3 eV, the lowest energy that is looked at, so no onset is given. A clear window, in which it stays under 1 just above the plasmon, is looked for only where the plasmon lies under 5 eV.", "At 633 nm, by axis, ε is −4.1 + 8.4i along a, 0.09 + 11i along b and −5.1 + 7.9i along c. Depending on the polarisation, it reflects 52% along a, 43% along b and 56% along c, a contrast of 13 points.", "Between 0.5 and 5 eV, a small sphere of it in water absorbs with its most prominent peak at 2.20 eV, where its cross-section for each volume is 30 μm² per μm³ and ε is −1.8 + 6.2i for the polarisation that absorbs most. By 5 eV that cross-section has risen further, to 50. The sphere's plasmon needs ε₁ near −3.5 and a small ε₂.", "From 1.95 eV to 2.64 eV, ε₁ is negative for one polarisation and positive for another, and that is the widest of several such stretches. But to count as hyperbolic it has to be larger in size than ε₂ in both, and no such range is 0.05 eV wide. Within that stretch it comes nearest at 2.29 eV, where ε is −0.70 + 5.9i along a, 2.4 + 8.8i along b and −1.8 + 6.8i along c."]}, "run_times": {"this_property": ["r²SCAN single point with independent-particle optics (8 atoms, 432 k-points, 145 bands, k·p interpolation between the k-points): 2.8 min on 4 vCPUs (AMD EPYC)."]}}